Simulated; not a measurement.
{"formula": "Cu2BeSiS4", "space_group": "I-42m", "property": "point defect", "of": {"defect": "Cu vacancy"}, "method": {"name": "HSE06 supercell at one k-point, with the atoms held where r²SCAN left them after a search in PBEsol, and corrected for its size", "program": "VASP 6.6.1, with our DFT code for the band gap and the permittivities, and pydefect 0.10.1 for the correction"}, "notes": ["Charges from +1 to −1 were calculated, in a supercell of 48 atoms whose images lie 9.5 Å apart. There, at one mean-value k-point, away from Γ, VASP relaxed six defect structures with PBEsol, and then, with r²SCAN, the best at each charge that the defect held. A relaxation stops, often at its first step in the second functional, once it is predicted to gain under 4 meV more in the first or 8 meV in the second, and that gain is counted. One that runs out of steps may have up to 50 meV left. The size correction (after Kumagai and Oba) uses a static permittivity of 8.3 to 8.8 by axis.", "The remaining notes are on the crystal's structure and ground state.", "r²SCAN puts Cu's and Ag's filled d levels too high, so such a compound's gap is typically 0.6 to 1.1 eV too narrow, and can close."], "caution": "Some of these results are doubtful; see the notes after them.", "structure": {"cell": {"a": 5.005, "c": 10.596}, "sites": [["Cu", "4d", 0, 0.5, 0.25], ["Be", "2a", 0, 0, 0], ["Si", "2b", 0, 0, 0.5], ["S", "8i", 0.2493, 0.2493, 0.1158]], "relaxed_in": "r²SCAN", "starting_structure": "a calculated one, made by putting other elements into a structure from the Materials Project or the Crystallography Open Database and relaxing it with the learned potential PET-OMat"}, "values": {"host_band_gap_eV": 2.71, "stable_charges": [0, -1], "transition_levels": [{"charges": "0/-1", "above_valence_band_eV": 0.15, "below_conduction_band_eV": 2.56, "kind": "shallow acceptor"}]}, "ground_state": {"method": "r²SCAN", "program": "our DFT code", "energy_above_hull_meV_per_atom": 35, "magnetic_order": "none"}, "notes_on_the_results": {"notes": ["VASP then ran HSE06 on two of the defect's structures and on the perfect cell, with the atoms held. Those are the states that were stable in r²SCAN or might become so, and the hybrid hasn't tested any other charge. The valence-band top is the perfect cell's highest level, moved by r²SCAN's step from its k-point to the true top, and the gap of 2.7 eV is HSE06's by our DFT code.", "As the Fermi level rises through the gap, the defect's charge goes from 0 to −1. (0/−1) is shallow: no deeper state of its hole was found, and a hydrogen-like model with a calculated band mass of 0.83 free-electron masses binds it by roughly 0.15 eV. No positive state was found to be stable in the gap.", "Counting from the valence-band top, the study from r²SCAN's energies, in the same gap, has (0/−1) shallow, about 0.15 eV from the valence-band top by a hydrogen-like model.", "At a charge of −1, its 4 nearest S (at first 2.27 Å away) move about 0.05 Å inwards.", "In HSE06 some of the charge is in a band at a charge of 0, so that state is left out.", "These further numbers aren't settled. A state at a charge of 0 isn't counted, since some of the charge is in a band. If it is counted, then by HSE06's own states, at 0 and −1, (0/−1) lies 0.09 eV above the valence-band top. The energy of so spread a hole depends on the cell. At its one k-point, the perfect crystal's highest filled level lies 0.27 eV below the valence-band top, and the hole gains up to 0.16 eV by exchange with itself.", "A shallow level's depth isn't the hybrid's own, since the model takes its mass and permittivity from the study in r²SCAN. HSE06 often makes so wide a gap too narrow, by a few tenths of an eV or, in the widest, by over 2 eV, so levels may lie further from one edge or both than is given, and one just inside the true gap may be missed.", "The remaining notes are on the crystal's structure and ground state.", "The crystal lies 35 meV per atom above another structure of this formula, one from our own calculations in space group I-4."], "on_the_method": {"known_error": "This sort of defect wasn't checked systematically, but donors' levels deeper than 0.1 eV were 0.3 eV from measured ones on average, and anion vacancies' 0.5 eV."}}, "run_times": {"this_property": ["Our DFT code, r²SCAN single point (8 atoms, 75 k-points): 7 s on 4 vCPUs (AMD EPYC).", "Our DFT code, HSE06 single point with band energies (8 atoms, 75 k-points, bands at 4 k-points): 46 s on 16 vCPUs (AMD EPYC).", "Our DFT code, r²SCAN single point with band energies (8 atoms, 147 k-points, bands at 4 k-points): 11 s on 4 vCPUs (AMD EPYC).", "Our DFT code, r²SCAN DFPT Γ-point phonons, permittivity and Born charges with their ground state (8 atoms, 128 k-points, further k-points of its own for the field's response): 20 s on 16 vCPUs (AMD EPYC).", "pydefect, finite-size charge corrections, 6 runs: 2 to 3 s each on 4 vCPUs, summing to 14 s.", "Its runs, timed or not, include those on the perfect crystal, and the semilocal search for the defect's structures."]}}